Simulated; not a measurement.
{"formula": "SrAg2GeSe4", "space_group": "I222", "property": "Seebeck coefficient against doping and temperature", "of": {"carriers": "electrons"}, "method": {"name": "Boltzmann equation at a constant relaxation time, on HSE06's bands with spin–orbit coupling, as our own script fitted them to its levels and r²SCAN's", "program": "The DFT code and BoltzTraP2 26.3.1", "known_error": "In our tests on 16 doped crystals with gaps under 1 eV in r²SCAN, it missed 66 measured coefficients by 20 μV/K in the median, and nine in ten by under 70."}, "notes": ["BoltzTraP2 interpolated the bands from 191 k-points that symmetry leaves distinct, and misses further points near the edges by about 1 meV.", "Each mass is that of one parabolic band with as many electrons and the same conductivity or Seebeck coefficient. Those are of the electrons alone, and count the undoped crystal's own among them.", "The values without an axis are for grains of all orientations side by side.", "While one sign of carrier conducts, the coefficient depends on how the relaxation time changes with energy, and not on its length. The second set of values has scattering in proportion to the density of states, which in doped crystals missed measurements by more, nearly always falling short, and sometimes had the wrong sign.", "Doping only moves the Fermi level in the static crystal's bands, which is crude at 10²¹ per cm³. Phonon drag and polarons are left out, and whether the crystal can be so doped or so heated isn't calculated.", "The remaining notes are on the crystal's structure and ground state.", "r²SCAN+rVV10 puts Cu's and Ag's filled d levels too high, so such a compound's gap is typically 0.6 to 1.1 eV too narrow, and can close."], "caution": "Some of these results are doubtful; see the notes after them.", "structure": {"cell": {"a": 7.098, "b": 7.181, "c": 7.883}, "sites": [["Ag", "4i", 0, 0, 0.3111], ["Sr", "2b", 0.5, 0, 0], ["Ge", "2d", 0, 0.5, 0], ["Se", "8k", 0.1927, 0.3061, 0.1685]], "relaxed_in": "r²SCAN+rVV10", "starting_structure": "a calculated one, made by putting other elements into a structure from the Materials Project or the Crystallography Open Database and relaxing it with the learned potential PET-OMat"}, "values": {"net_doping_per_cm3": [1e+18, 1e+19, 1e+20, 1e+21], "seebeck_coefficient_microvolt_per_K": {"300 K": [-375, -197, -69, -46], "600 K": [-487, -294, -129, -73], "900 K": [-454, -361, -186, -93]}, "seebeck_coefficient_with_scattering_by_density_of_states_microvolt_per_K": {"300 K": [-272, -116, -37, 43], "600 K": [-399, -214, -73, 37], "900 K": [-339, -274, -107, 21]}, "seebeck_coefficient_by_axis_microvolt_per_K": {"a": {"300 K": [-368, -193, -69, -54], "600 K": [-484, -292, -132, -82], "900 K": [-456, -364, -193, -100]}, "b": {"300 K": [-372, -196, -68, -36], "600 K": [-484, -291, -126, -63], "900 K": [-416, -354, -179, -83]}, "c": {"300 K": [-388, -207, -70, -41], "600 K": [-493, -299, -129, -68], "900 K": [-494, -362, -184, -90]}}, "conductivity_over_relaxation_time_1e18_per_ohm_m_s": {"300 K": [0.1, 0.97, 8.1, 51], "600 K": [0.088, 0.86, 7.7, 48], "900 K": [0.091, 0.76, 6.9, 44]}, "conductivity_over_relaxation_time_by_axis_1e18_per_ohm_m_s": {"a": {"300 K": [0.14, 1.3, 10, 75], "600 K": [0.12, 1.1, 9.9, 71], "900 K": [0.12, 1.0, 9.1, 65]}, "b": {"300 K": [0.094, 0.87, 7.1, 37], "600 K": [0.078, 0.76, 6.7, 36], "900 K": [0.081, 0.66, 5.9, 33]}, "c": {"300 K": [0.077, 0.76, 6.8, 39], "600 K": [0.071, 0.7, 6.4, 38], "900 K": [0.072, 0.63, 5.8, 35]}}, "undoped_seebeck_coefficient_microvolt_per_K": {"600 K": -60, "900 K": -31}, "undoped_seebeck_coefficient_with_scattering_by_density_of_states_microvolt_per_K": {"600 K": 51, "900 K": 96}, "undoped_seebeck_coefficient_by_axis_microvolt_per_K": {"a": {"600 K": -53, "900 K": -29}, "b": {"600 K": 66, "900 K": 73}, "c": {"600 K": -276, "900 K": -200}}, "undoped_conductivity_over_relaxation_time_1e18_per_ohm_m_s": {"600 K": 0.0024, "900 K": 0.048}, "undoped_conductivity_over_relaxation_time_by_axis_1e18_per_ohm_m_s": {"a": {"600 K": 0.0031, "900 K": 0.063}, "b": {"600 K": 0.0024, "900 K": 0.05}, "c": {"600 K": 0.0015, "900 K": 0.031}}, "undoped_carriers_of_each_sign_per_cm3": {"600 K": 1.4e+16, "900 K": 3.2e+17}, "fermi_level_above_the_conduction_band_bottom_eV": {"300 K": [-0.04, 0.03, 0.16, 0.48], "600 K": [-0.15, -0.02, 0.15, 0.46], "900 K": [-0.28, -0.11, 0.11, 0.43]}, "conductivity_mass_in_electron_masses": {"300 K": [0.27, 0.29, 0.35, 0.56], "600 K": [0.32, 0.33, 0.37, 0.58], "900 K": [0.37, 0.37, 0.41, 0.63]}, "seebeck_mass_in_electron_masses": {"300 K": [0.4, 0.44, 0.51, 1.6], "600 K": [0.48, 0.49, 0.54, 1.3], "900 K": [0.55, 0.56, 0.61, 1.1]}, "highest_power_factor_over_relaxation_time_1e10_W_per_m_K2_s": {"300 K": 11, "600 K": 26, "900 K": 39}, "doping_at_that_power_factor_per_cm3": {"300 K": 1e+21, "600 K": 1e+21, "900 K": 1e+21}, "seebeck_coefficient_at_that_power_factor_microvolt_per_K": {"300 K": -46, "600 K": -73, "900 K": -93}, "with_a_coefficient_of_at_least_100_microvolt_per_K": {"highest_power_factor_over_relaxation_time_1e10_W_per_m_K2_s": {"300 K": 4.4, "600 K": 13, "900 K": 38}, "doping_at_that_power_factor_per_cm3": {"300 K": 3e+19, "600 K": 2e+20, "900 K": 8e+20}, "seebeck_coefficient_at_that_power_factor_microvolt_per_K": {"300 K": -125, "600 K": -101, "900 K": -100}}, "gap_of_these_bands_eV": 0.73}, "ground_state": {"method": "r²SCAN+rVV10", "program": "dft", "energy_above_hull_meV_per_atom": 0, "magnetic_order": "none"}, "notes_on_the_results": {"notes": ["The bands are r²SCAN's, corrected by a fit to HSE06's own levels at 38 k-points. Near the edges the fit misses a point that is left out of it by about 1 meV, on average.", "The bands have a gap of 0.73 eV, against a gap of 0.27 eV in r²SCAN with spin–orbit coupling.", "Within 0.3 eV of their bottom, the conduction bands have minima at Γ (one valley) and at the zone-boundary point k = (0, 0, 1) (one valley, 0.03 eV higher). Here k is in the reciprocal axes of the conventional cell. Valleys with a barrier of under 15 meV between them count as one.", "The undoped crystal's own electrons and holes change the coefficient by 10 μV/K or more up to 10¹⁸ per cm³ at 900 K, and the second set's often at heavier doping and lower temperature too. Those values hang on the gap, and on giving electrons and holes the same relaxation time.", "The undoped values hang on the gap, and the coefficient above all on the assumption that electrons and holes have the same relaxation time. At 600 and 900 K the two sets disagree even in its sign, so the bands alone don't settle it. At 600 K they hold only for a perfect crystal, since a real one's defects can outnumber so few carriers. At 300 K the gap is too wide for the sums to give them.", "The highest power factor is sought among the dopings of 10¹⁷ to 10²¹ per cm³ that give the coefficient the carriers' own sign, and leave the Fermi level within 0.5 eV of the gap. At 300, 600 and 900 K it is still rising at one of those limits. At 300, 600 and 900 K its coefficient is under 100 μV/K in size, so the carriers' own conduction of heat would leave a poor thermoelectric."]}, "run_times": {"this_property": ["r²SCAN single point, 2 runs (8 atoms): 7 s (4×4×4 k-mesh) and 15 s (192 k-points) on 4 vCPUs (AMD EPYC).", "r²SCAN single point with band energies, 2 runs (8 atoms, 108 k-points): 13 s (bands at 4 k-points) and 31 s (bands at 102 k-points) on 4 vCPUs (AMD EPYC).", "r²SCAN+SOC single point with band energies, 7 runs (8 atoms, 108 k-points): from 11 s (bands at 8 k-points) to 29 s (bands at 71 k-points) on 16 vCPUs (AMD EPYC), summing to 2.3 min.", "Gaussian-process model of a hybrid's correction to the bands, 3 runs: 1 s each on 4 vCPUs (AMD EPYC), summing to 3 s.", "HSE06+SOC single point with band energies, 2 runs (8 atoms, 3×3×3 k-mesh, light settings): 2.0 min (bands at 12 k-points) and 3.2 min (bands at 18 k-points) on 16 vCPUs (AMD EPYC).", "BoltzTraP2, band interpolation and Boltzmann transport (8 atoms, 6 bands, 191 irreducible k-points): 8 s on 4 vCPUs (AMD EPYC).", "BoltzTraP2, band interpolation and search for valleys (8 atoms, 6 bands, 191 irreducible k-points): 5 s on 4 vCPUs (AMD EPYC).", "Together these used 2.1 vCPU-hours."]}}